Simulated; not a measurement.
{"formula": "La4Co2Sn", "space_group": "Cc", "property": "Bader charges", "method": {"name": "r²SCAN, with Bader's analysis of the density", "program": "our DFT code", "known_error": "In our tests on over 100 crystals, our DFT code's and VASP's mean charges of an element differed by 0.01 e in the median, and by about 0.3 e at most, in perchlorates, where our DFT code's match a calculation with all the electrons."}, "notes": ["Sites are numbered by element in the order of the structure's list, and are given only where an element's atoms differ by 0.05 e or more.", "A Bader charge is not an oxidation state: in a salt it's usually smaller, and in an alloy it also counts how the atoms share the space.", "Our own script averages the atoms' charges, and gives any maximum of the density on a bond between two like atoms of a non-metal or metalloid to those atoms.", "Electrons between the atoms, as in an electride, count as an atom's unless the density has a maximum there.", "The values leave out spin–orbit coupling.", "The remaining notes are on the crystal's structure and ground state.", "r²SCAN puts the magnetic metals Cr, Fe and Co too low in energy beside many of their compounds, so one that has been made can seem unstable, most of all where that element is among its competing phases."], "caution": "The crystal's structure or ground state is in some doubt; see the notes after the results.", "structure": {"cell": {"a": 8.396, "b": 16.09, "c": 7.063, "beta": 127.2}, "sites": [["La", "4a", 0, 0.0239, 0], ["La", "4a", -0.0047, 0.4146, 0.6047], ["La", "4a", 0.3109, 0.2839, 0.2212], ["La", "4a", 0.4824, 0.2917, 0.8721], ["Co", "4a", 0.1119, 0.1725, 0.7812], ["Co", "4a", 0.244, 0.408, 0.4811], ["Sn", "4a", 0.3995, 0.1095, 0.5524]], "relaxed_in": "r²SCAN", "starting_structure": "a calculated one from the Alexandria database"}, "values": {"mean_charges_e": {"La": 1.02, "Co": -1.35, "Sn": -1.39}, "charges_of_unlike_sites_e": {"La1": 1.02, "La2": 1.17, "La3": 0.91, "La4": 0.99, "Co1": -1.46, "Co2": -1.24}, "mean_basin_volumes_Å3": {"La": 25.9, "Co": 24.4, "Sn": 37.6}}, "ground_state": {"method": "r²SCAN", "program": "our DFT code", "energy_above_hull_meV_per_atom": 147, "magnetic_order": "none"}, "notes_on_the_results": {"notes": ["The remaining notes are on the crystal's structure and ground state.", "The crystal's relaxation moved far from the starting structure."]}, "run_times": {"this_property": ["Our DFT code, r²SCAN single point with Bader charges (14 atoms, 245 k-points): 33 s on 16 vCPUs (AMD EPYC)."]}}